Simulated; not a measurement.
{"formula": "CdSe", "space_group": "R3m", "property": "refractive index and optical absorption", "method": {"name": "r²SCAN+rVV10 by independent particles, moved to HSE06's gap, without excitons, local fields, phonons or spin–orbit coupling", "program": "dft", "known_error": "In our tests on 54 crystals with direct gaps over 1.2 eV, it missed the refractive index measured below the gap by 3% on average, while Abbe numbers were about a quarter too high, and absorption near the edge was often only half the measured."}, "notes": ["The onsets share the error of HSE06's gap. In our tests on 150 semiconductors to which it gave 1 to 4 eV, HSE06 missed the measured gap by 0.3 eV on average, and was up to about 1 eV too narrow in ionic ones."], "caution": "Some of these results are doubtful; see the notes after them.", "values": {"refractive_index_at_long_wavelengths": 2.47, "electronic_permittivity": 6.12, "refractive_index_at_589_nm": 2.67, "refractive_index_at_589_nm_by_polarisation": {"across c": 2.66, "along c": 2.68}, "birefringence_at_long_wavelengths": 0.006, "birefringence_at_589_nm": 0.02, "abbe_number": null, "onset_of_direct_absorption_at_1_per_μm_eV": 1.59, "onset_above_band_gap_eV": 0.03, "onset_of_direct_absorption_at_10_per_μm_eV": 2.99, "direct_absorption_at_589_nm_per_μm": 5.4, "efficiency_of_an_ideal_solar_cell_0.5_μm_thick_by_direct_absorption_percent": 29.6}, "measured": ["Measured on CdSe (P63mc): electronic permittivity 6.1.", "Measured on CdSe (phase not stated): electronic permittivity 6.2 (optical frequency).", "Measured on CdSe (P63mc): refractive index 2.64.", "Measured on CdSe (wurtzite, P63mc): refractive index 2.5 (in the basal plane, 298 K, average between LO phonon and gap (n infinity)).", "Measured on CdSe (P63mc): refractive index 2.54 (at 1150 nm, along c).", "Measured on CdSe (P63mc): refractive index 2.4 (at 4300 nm).", "Measured on CdSe (hexagonal, P63mc): refractive index 2.452 (single crystal, at 3390 nm, in the basal plane).", "Measured on CdSe (hexagonal, P63mc): refractive index 2.4873 (single crystal, at 2000 nm, along c, 298 K).", "Measured on CdSe (P63mc): refractive index 2.45 (single crystal, in the basal plane).", "Measured on CdSe (P63mc): refractive index 2.5059 (at 1529.5 nm, along c, 298 K).", "Measured on CdSe (P63mc): size of the birefringence 0.0195 (single crystal, at 2600 nm).", "Measured on CdSe (wurtzite, P63mc): size of the birefringence 0.019 (single crystal)."], "structure": {"cell": {"a": 4.315, "c": 31.698}, "sites": [["Cd", "3a", 0, 0, 0], ["Cd", "3a", 0, 0, 0.2222], ["Cd", "3a", 0, 0, 0.4445], ["Se", "3a", 0, 0, 0.0835], ["Se", "3a", 0, 0, 0.3056], ["Se", "3a", 0, 0, 0.5279]], "relaxed_in": "r²SCAN+rVV10", "starting_structure": "a calculated one from the Alexandria database"}, "ground_state": {"method": "r²SCAN+rVV10", "program": "dft", "energy_above_hull_meV_per_atom": 0, "magnetic_order": "none"}, "notes_on_the_results": {"notes": ["Every transition is moved up by 0.50 eV, which makes the least direct gap 1.56 eV, as in HSE06. That is also its band gap.", "The transition across r²SCAN+rVV10's least direct gap, at Γ, is allowed: its Kane energy 2|p|²/m is 6.71 eV, as a mean over polarisations (10 across c and 0.00 along c). That is summed over the 2 transitions within about 0.03 eV of the lowest. Another strong transition lies only 0.03 eV higher, and isn't counted.", "The polarisations' onsets lie close together: their spread, from where one reaches 1 per μm to where all do, is 0.04 eV.", "Up to 9 eV, the mean ε₂, smoothed, has peaks of 7.5 at 4.7 eV, 7.7 at 5.9 eV and 7.7 at 7.7 eV.", "Light of 589 nm lies above the direct gap, so the index there is the real part of a complex one, which we haven't tested and which can change fast with the wavelength. The mean index doesn't rise from 656 nm to 486, where it is 2.69 and 2.66, so it has no Abbe number.", "Sunlight (AM1.5G) offers 26.8 mA/cm² above the band gap of 1.56 eV, of which a film 500 nm thick on a mirror, with no reflection at its front, absorbs 25.5. With only the radiative loss of a perfect absorber with that gap, a film's efficiency would be 29.6%.", "Spin–orbit coupling, which is left out, narrows the least direct gap by 0.13 eV, and may move the onsets by as much.", "The remaining notes are on the crystal's structure and ground state.", "At its size, the gap in r²SCAN+rVV10 is typically 20 to 40% too narrow, by our tests, and can be under half the real one."]}, "run_times": {"this_property": ["HSE06 single point with band energies (6 atoms, 100 k-points, bands at 1 k-point): 83 s on 16 vCPUs (Intel Xeon).", "r²SCAN+rVV10 single point with independent-particle optics, 2 runs (6 atoms, 100 k-points): 19 s (1 k-point for the optics, 11 empty bands) and 2.0 min (31 empty bands) on 4 vCPUs (AMD EPYC).", "Together these used 31 vCPU-minutes."]}}